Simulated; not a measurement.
{"formula": "FeIr4", "space_group": "I4/m", "property": "surface energy and work function", "of": {"face": "(1 1 0)", "terminations": ["Fe, with Ir at 0.84 Å beneath it as cut", "Ir, with Ir at 0.88 Å and Ir at 1.70 Å beneath it as cut"]}, "method": {"name": "r²SCAN on a slab", "program": "dft", "known_error": "In our r²SCAN tests on four faces of Fe and Ni, work functions were 0.25 to 1.0 eV too low, and Fe's mean surface energy matched measurement; other magnets' are untested."}, "notes": ["The slab was started in the crystal's magnetic order, and no other was tried at the face.", "The surface stress is rough: in our test on one face of a metal, it went from 0.8 to 1.9 N/m with the mesh and the thickness.", "The moments are sizes, for each element's outermost atoms, however deep those lie. Each is within a sphere whose radius is about 0.4 of its atom's shortest bond, so a change in that bond at the face changes the value by that alone.", "The cut breaks 36.9 Fe–Ir (2.67 to 2.71 Å) and 24.6 Ir–Ir (2.68 to 2.70 Å) bonds per nm², for the two new faces together.", "The slab's two sides differ, so its energy and stress are their means, and any pair of numbers is in the order of the terminations.", "The slab is bare and stoichiometric. A learned potential (PET-OMat) chose its cut and starting positions, from which r²SCAN relaxed it, with its middle held. A reconstruction may have been missed, and no other thickness was tried.", "The values leave out spin–orbit coupling.", "The remaining notes are on the crystal's structure and ground state.", "r²SCAN puts the magnetic metals Cr, Fe and Co too low in energy beside many of their compounds, so one that has been made can seem unstable, most of all where that element is among its competing phases.", "r²SCAN can give a metal moments that are too large, or that the real one lacks, and can choose the wrong order."], "structure": {"cell": {"a": 6.015, "c": 3.831}, "sites": [["Fe", "2a", 0, 0, 0], ["Ir", "8h", 0.1999, 0.3973, 0]], "relaxed_in": "r²SCAN", "starting_structure": "a calculated one from the Alexandria database", "slab": {"atoms": 20, "thickness_A": 17.0, "surface_cell": {"a": 3.83, "b": 4.66, "gamma": 65.7}}}, "values": {"mean_surface_energy_J_per_m2": 3.01, "work_function_eV": [4.28, 4.88], "mean_tensile_surface_stress_averaged_over_directions_N_per_m": 2.0, "outer_atoms_move_out_from_slab_middle_A": [{"Fe": -0.19}, {"Ir": -0.16}], "moment_within_spheres_of_topmost_atoms_μB": [{"Fe": 3.37}, {"Fe": 3.19}], "their_moment_within_spheres_in_the_crystal_μB": [{"Fe": 3.19}, {"Fe": 3.19}]}, "ground_state": {"method": "r²SCAN", "program": "dft", "energy_above_hull_meV_per_atom": 19, "magnetic_order": "antiferromagnetic"}, "notes_on_the_results": {"notes": ["Another cut of this face gives 3.0 J/m²."]}, "run_times": {"this_property": ["The learned potential PET-OMat, first guess at the structure, which DFT may not use (10 atoms): 7 s on 4 vCPUs (Intel Xeon).", "The learned potential PET-OMat, screening and relaxations of candidate slabs, 3 runs (at most 96 atoms): from 25 s (1 face) to 86 s (15 faces) on 16 vCPUs (AMD EPYC), summing to 3.0 min.", "r²SCAN relaxation in a fixed cell, 5 runs (spin-polarised, cell with vacuum): from 53 s (20 atoms, 100 k-points, 6 steps) to 5.5 min (80 atoms, 16 k-points, 6 steps) on 16 vCPUs, summing to 13 min.", "r²SCAN single point, 10 runs (spin-polarised): from 28 s (10 atoms, 1,440 k-points) to 7.3 min (80 atoms, 36 k-points, cell with vacuum) on 16 vCPUs, summing to 23 min.", "Together these used 11 vCPU-hours.", "These runs were for 5 cuts of its faces together."]}}